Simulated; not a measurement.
{"material": "amorphous Zr₅₉Y₂₁Ti₂₀ oxide", "nominal_atomic_percent": {"O": 65.46, "Ti": 6.91, "Y": 7.25, "Zr": 20.38}, "how_its_cells_were_made": "The learned potential PET-MAD-S 1.6 cooled 6 melts of about 101 atoms (starting temperature 3000 to 4300 K) at 75 to 190 K/ps, with its pressure corrected to DFT's, to 45% of their starting temperature, and then to 300 K in a few ps. VASP, in r²SCAN+rVV10 without spin, then relaxed each glass's atoms and volume at 0 K. Springs kept the hot anions from pairing. So fast a quench leaves more disorder than a real glass has, and the composition may really crystallise or unmix.", "cells": 6, "density": {"method": "The volume that VASP's r²SCAN+rVV10 gave after the learned potential's quench.", "known_error": "It was 4% from the measured density (root mean square) in 45 oxide glasses and dense films.", "g_per_cm3": 5.21}, "thermal_conductivity": {"method": "Calculated by the harmonic theory of Allen and Feldman, in r²SCAN+rVV10 without spin, by our plane-wave PAW DFT code. That relaxed each cell's atoms again at its volume, to 0.003 eV/Å, and found its force constants by perturbation theory, at 500 eV and Γ. They were interpolated to 4×4×4 wavevectors, with the long-ranged forces of the Born charges. A mode's diffusivity sums its couplings to the others by the heat flux, and we gave that sum's delta function a Gaussian's standard deviation of 1.1 to 1.2 meV, which is four spacings of the lower half of the modes. The modes have Bose–Einstein statistics, and the structure is frozen at every temperature. Anharmonicity, the long free paths of sound waves, any electrons' heat and a film's interfaces are left out.", "known_error": "It usually reads low, and it failed its check on films. For about 55 bulk oxide glasses at room temperature, it gave a median 0.8 of the measured value, and 0.65 to 1.1 for eight in ten. About a quarter of those were measured as diffusivities, which we multiplied by our own heat capacities. For 19 oxide and nitride films the median was 0.8 too, but that range was 0.5 to 1.6, and it predicted the changes between one laboratory's films no better than assuming none. In–Zn and In–Ga–Zn oxides read 0.45 to 0.75, and no oxide of Hf or Zr could be checked. Other temperatures are nearly unchecked, and the cold values can be much lower still, as Si₃N₄'s was at 100 K.", "numerical_tests": "In tests on three to fourteen oxide cells each, other k-points, a higher cutoff or HSE06 moved the value at 300 K by under 2%. Twice the atoms moved Al₂O₃'s by 2%, and SiO₂'s by −1 ± 8%. VASP's force constants, with our own sum, agreed within 3% in two cells.", "cautions": ["Some of these results are doubtful; see the notes after them."], "at_300_k_w_per_m_k": 1.05, "its_standard_error_over_the_cells": 0.01, "by_cell_at_300_k_w_per_m_k": {"1": 1.03, "2": 1.09, "3": 1.03, "4": 1.02, "5": 1.05, "6": 1.06}, "thermal_diffusivity_at_300_k_mm2_per_s": 0.411, "by_temperature_w_per_m_k": {"100 K": 0.497, "150 K": 0.712, "200 K": 0.865, "250 K": 0.971, "300 K": 1.05, "400 K": 1.14, "500 K": 1.19, "600 K": 1.21}, "notes_on_the_results": {"cautions": ["In cell 6, some interpolated modes away from Γ are imaginary, and are left out."]}}, "minimum_thermal_conductivity": {"method": "Cahill and Pohl's formula, for comparison, with the speeds of sound from Voigt's averages of VASP's r²SCAN+rVV10 elastic constants. For those a learned potential proposed how the ions follow a strain.", "known_error": "For about 75 oxides and nitrides, the value at 300 K was a median 1.0 times the measured one, and 0.7 to 1.6 for eight in ten. Such cells' Young's moduli average about a fifth under the measured ones, so the speeds are probably a tenth low.", "longitudinal_and_transverse_speeds_km_per_s": [6.05, 3.09], "at_300_k_w_per_m_k": 1.1, "at_high_temperature_w_per_m_k": 1.3}, "thermodynamics": {"method": "Our harmonic sums over the same r²SCAN+rVV10 modes of our DFT code, at constant volume.", "known_error": "They weren't checked against measurements. They leave out anharmonicity, expansion, the glass transition and the configurational entropy.", "heat_capacity_j_per_g_k": {"100 K": 0.187, "150 K": 0.296, "200 K": 0.381, "250 K": 0.443, "300 K": 0.488, "400 K": 0.544, "500 K": 0.576, "600 K": 0.594}, "vibrational_entropy_at_300_k_j_per_k_and_mole_of_atoms": 18.8, "zero_point_energy_mev_per_atom": 68.1}, "vibrations": {"method": "Our sums over the same harmonic r²SCAN+rVV10 modes and Allen–Feldman diffusivities of our DFT code, with the cells pooled. A participation ratio is 1 where all atoms share a mode's energy equally.", "known_error": "They weren't checked against measurements. In four cells of various glasses, VASP's wavenumbers agreed within about 5 cm⁻¹ (root mean square). So small a cell describes the lowest band poorly, and overstates a localised mode's participation ratio.", "columns": ["per cent of the modes", "their mean diffusivity in mm²/s", "per cent of the conductivity at 300 K", "their mean participation ratio at Γ", "per cent of the infrared intensity at Γ, by the Born charges of every cell"], "by_wavenumber_per_cm": {"0 to 50": [1.0, 1.245, 4.1, 0.16, 0.1], "50 to 100": [5.1, 0.665, 10.8, 0.28, 1.0], "100 to 150": [8.7, 0.534, 14.5, 0.3, 2.0], "150 to 200": [9.2, 0.477, 13.3, 0.37, 3.6], "200 to 250": [9.2, 0.431, 11.5, 0.43, 8.1], "250 to 300": [9.0, 0.384, 9.6, 0.45, 10.6], "300 to 350": [8.5, 0.341, 7.6, 0.46, 13.7], "350 to 400": [8.1, 0.324, 6.5, 0.41, 15.4], "400 to 450": [7.9, 0.33, 6.0, 0.4, 12.8], "450 to 500": [7.5, 0.308, 4.9, 0.37, 10.5], "500 to 550": [6.7, 0.291, 3.8, 0.35, 7.1], "550 to 600": [5.4, 0.285, 2.7, 0.3, 5.0], "600 to 650": [3.4, 0.279, 1.5, 0.31, 3.6], "650 to 700": [3.0, 0.267, 1.2, 0.28, 1.8], "700 to 750": [3.5, 0.274, 1.2, 0.25, 2.1], "750 to 800": [2.4, 0.206, 0.6, 0.15, 1.4], "800 to 850": [1.0, 0.127, 0.1, 0.07, 0.7], "850 to 900": [0.1, 0.065, 0.0, 0.03, 0.2], "900 to 950": [0.1, 0.078, 0.0, 0.02, 0.1]}}, "dielectric_response": {"method": "Perturbation theory in r²SCAN+rVV10 by our DFT code, on a shifted 2×2×2 mesh, with the ions' part from the harmonic modes at Γ. One soft mode can dominate that part in a cell, so these are medians over every cell.", "known_error": "These weren't themselves checked against measurements. In 356 oxide cells both constants were a median 2% above those of a method in VASP, whose static constant erred by about 25% against measured oxides. That one was 1.6 to 1.8 times too high for five of nine films with much La or Zr, and only 0.4 to 0.6 of the four highest measured constants, those of Nb₂O₅, SrTa₂O₆, LaLuO₃ and a bismuth borate.", "electronic_dielectric_constant": 4.75, "static_dielectric_constant": 25.1, "mean_born_charges_e": {"O": -2.56, "Ti": 4.75, "Y": 3.99, "Zr": 5.17}}, "notes_on_the_results": {"remarks": ["1 of the 6 melts showed Bragg peaks at first, and ended amorphous only when cooled again, faster."]}, "run_times": ["r²SCAN+rVV10 relaxation, perturbation theory with a field and Allen–Feldman sums in our DFT code, 6 runs (96 to 104 atoms): 514 to 882 s each on 16 vCPUs (AMD EPYC)."]}